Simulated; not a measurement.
{"formula": "Rb3Cu2CdCl9", "space_group": "P-3m1", "property": "magnetic ground state among collinear orders", "method": {"name": "r²SCAN+rVV10", "program": "dft", "known_error": "On oxides and halides that come out as metals without a U in our tests, it told rightly whether a magnet has a net moment or is an antiferromagnet in 25 of 44, and gave moments to 32 of 38 that have no magnetic order. Its competing phases and elements may have used any of our builds. Put on one zero, their energies agreed within 0.13 meV per atom in nine of ten, but about one magnetic run in fifty ended in another state."}, "notes": ["The moments are spins alone, and a site's is that within a sphere whose radius is about 0.4 of its atom's shortest bond.", "A label such as Cl1 counts that element's sites, in the structure's order.", "Without a U, r²SCAN+rVV10 can turn an insulating oxide or halide with moments into a metal.", "r²SCAN+rVV10 can give a metal moments that are too large, or that the real one lacks, and can choose the wrong order."], "caution": "Some of these results are doubtful; see the notes after them.", "values": {"magnetic_order": "antiferromagnetic", "kind_of_order_is_decided_in_this_method": true, "net_moment_μB_per_formula_unit": 0.0, "site_moments_μB": {"Cu": [0.46, -0.46], "Cl1": [0.1, -0.1, 0.0], "Cl2": [0.04, -0.04]}, "list_of_orders": [{"order": "the ground state's order (spins opposed in 1/3 of the Cu–Cu pairs at 4.82 Å and 1/3 at 7.14 Å)", "energy_meV_per_magnetic_atom": -25}, {"order": "spins opposed in 1/3 of the Cu–Cu pairs at 4.82 Å and 2/3 at 7.14 Å", "energy_meV_per_magnetic_atom": -23}, {"order": "spins opposed in 2/3 of the Cu–Cu pairs at 4.82 Å and 2/3 at 7.14 Å (0.3 μB on Cu)", "energy_meV_per_magnetic_atom": -6.4}, {"order": "spins opposed in 2/3 of the Cu–Cu pairs at 4.82 Å and 1/3 at 7.14 Å (0.3 μB on Cu)", "energy_meV_per_magnetic_atom": -6.2}, {"order": "parallel spins (0.3 μB on Cu)", "energy_meV_per_magnetic_atom": 0}]}, "structure": {"cell": {"a": 6.975, "c": 8.57}, "sites": [["Rb", "1a", 0, 0, 0], ["Rb", "2d", "1/3", "2/3", 0.3335], ["Cu", "2d", "1/3", "2/3", 0.8448], ["Cd", "1b", 0, 0, 0.5], ["Cl", "3e", 0.5, 0, 0], ["Cl", "6i", 0.1725, 0.8275, 0.6776]], "relaxed_in": "r²SCAN+rVV10", "starting_structure": "a calculated one from the Alexandria database"}, "ground_state": {"method": "r²SCAN+rVV10", "program": "dft", "energy_above_hull_meV_per_atom": 32}, "notes_on_the_results": {"notes": ["By their coarse meshes of k-points, the list's energies can be several meV off.", "Spins are opposed in 1/3 of the Cu–Cu pairs at 4.83 Å. The spins form (100) layers 2.0 to 4.0 Å apart, two up and two down. The pairs that Cl bridges at over 140° are Cu–Cl–Cu at 4.83 Å (180°), 1/3 opposed.", "This is the lowest state found from nine collinear starts. The list's distances and energies, per Cu, are from rougher runs with fewer k-points, on the structure relaxed from parallel spins. With the two compared states relaxed and with the full k-points, this state lies 31 meV per Cu below parallel spins. The list leaves out further states, from −1.7 up.", "In its magnetic order, a distortion strains the crystal by up to 0.9% and shifts atoms by up to 0.04 Å, which is averaged out in the structure that is given. Before that averaging, Cu has 6 Cl at 2.35 to 2.45 Å."]}}